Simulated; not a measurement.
{"material": "amorphous SiO₂/largely crystalline HfO₂ with an oxide layer of 75% Nb and 25% La", "family": "dipole layers between amorphous silica and largely crystalline hafnia", "design": {"dopant": "Nb", "codopant": "La", "share": 25}, "added_cations_1e14_per_cm2": {"La": 1.81, "Nb": 5.44}, "method": "Learned potentials made this structure. NEP89 quenched the two films, and PET-MAD relaxed them, and then, with every mass set to 25 u, melted the middle of the stack at 5000 K, held it at 3200 K for 4.5 ps, cooled it to 1400 K in 9 ps and then to 100 K, and relaxed it. r²SCAN at 500 eV (PAW, Γ point, dipole correction) then relaxed it for up to 12 steps, towards 0.12 eV/Å. Atoms tagged 0 stayed where the potentials put them, and those tagged 2 moved as one body. The undoped stacks' and crystalline oxides' values were calculated beforehand in the DFT code, with the same PAW files. A threshold shift is the vacuum step of a blank, which is the same stack with a layer of HfO₂, less this stack's.", "check_against_measurements": "This method missed its check: for six elements, differences between mean shifts were 0.32 V off, where 0.25 was allowed and predicting no change gives 0.44. That supports a large change's direction, and not its size. The other quantities are unchecked. No measured shift was compared for Nb.", "limits": "There is no silicon channel, gate metal or fixed charge, and the layer was put at the interface by hand. The potentials have no explicit long-range electrostatics. PET-MAD's energies favour large dipoles more than r²SCAN's do, so it probably exaggerates differences between layers. The slab's free faces can set its gap. The melt's height is fixed by an assumed volume for each oxide, which the added thickness mostly repeats.", "note": "This is one small glass. Its step scatters from glass to glass by 0.6 to 1.2 V, depending on the layer, so only the mean of many is a prediction. A state's shares are as the DFT code divides it among the atoms, and another division would give other shares.", "zero_of_the_shifts": "The blank only adds HfO₂ to HfO₂, which should shift nothing, yet its vacuum step lies 0.26 ± 0.05 V from that of the stack with no layer, for an unknown cause. So the zero of these shifts is unsure by about that much, and those from the blank were mostly more negative than the measured ones. This layer's mean shift is negative from the blank and positive from the stack with no layer, so the calculation doesn't show which way it moves a threshold.", "threshold_shift_of_all_cells_V": {"mean": -0.256, "standard_error": 0.071, "cells": 127, "mean_from_the_stack_with_no_layer": 0.009}, "r2SCAN": {"vacuum_step_hafnia_less_silica_eV": -2.283, "slab_gap_eV": 3.766, "highest_filled_state_shares": {"O": 0.93, "Si": 0.0, "Hf": 0.02, "La": 0.02, "Nb": 0.03}, "lowest_empty_state_shares": {"O": 0.31, "Si": 0.0, "Hf": 0.02, "La": 0.02, "Nb": 0.65}, "threshold_shift_V": 1.535, "largest_force_left_eV_per_angstrom": 0.103, "dopants": {"La": {"effective_coordination_number": 5.69, "oxygen_bond_angstrom": 2.464, "share_of_its_oxygens_on_Si": 0.18, "share_of_its_oxygens_on_Hf": 0.73}, "Nb": {"effective_coordination_number": 4.45, "oxygen_bond_angstrom": 1.905, "share_of_its_oxygens_on_Si": 0.39, "share_of_its_oxygens_on_Hf": 0.26}}, "Si_O_Si_bridges": 43, "oxygens_on_one_Si": 10, "O_O_bonds": 0}, "structure_from_the_learned_potentials": {"cell_angstrom": [10.5, 10.5, 30.0], "elements": "O Si Si O Si Si O O O O O O O O Si Si O Si O O Si O Si O O O O O O O O O Si Si Si Si O Si O O O O O O O O O Si Si Si O O Si O Si Si Si O O Si O Si O O O O O O O O Si O O O O Hf O Hf Hf O O Hf O O Hf O O O O O O O O O Hf O O O O Hf Hf O Hf Hf Hf O O Hf O Hf O O Hf Hf Hf O Hf O Hf Hf O Hf O O O O O O O O O O O O Hf O O Hf O O Hf Hf O O O O La La O O O O Nb O O O O O O Nb Nb O O Nb O O O Nb Nb O", "tags": "00111101010010011110101010000111100000111001111110000100010111100000100121211221211121122222111212121221122221222221121211111112212111122221121211111111111111111111111111", "positions_angstrom": [[3.792, 8.636, 7.846], [7.759, 6.128, 6.113], [9.763, 1.201, 9.668], [3.057, 2.879, 14.853], [10.425, 8.771, 9.105], [1.743, 0.68, 11.652], [2.529, 9.743, 5.916], [4.125, 5.097, 10.039], [0.84, 8.974, 7.72], [9.568, 7.384, 9.132], [9.82, 1.981, 8.248], [0.315, 0.647, 6.228], [9.487, 10.114, 9.312], [5.934, 2.507, 5.822], [5.158, 8.145, 8.587], [2.583, 3.186, 13.353], [7.601, 4.114, 12.013], [3.138, 1.392, 9.213], [3.608, 3.57, 12.134], [5.305, 6.587, 8.204], [1.023, 5.466, 12.361], [7.894, 6.068, 7.724], [0.67, 8.468, 12.032], [7.062, 10.428, 5.776], [6.455, 3.023, 9.9], [6.581, 5.103, 5.664], [7.075, 1.338, 7.974], [5.059, 8.904, 5.539], [7.426, 7.683, 5.704], [5.08, 8.445, 10.152], [6.014, 2.301, 14.838], [4.479, 4.606, 17.294], [7.881, 3.526, 10.523], [0.003, 4.905, 6.251], [1.467, 10.311, 7.001], [2.9, 5.617, 6.046], [6.392, 8.9, 7.844], [5.436, 4.038, 6.13], [1.658, 4.917, 10.966], [0.864, 8.598, 10.411], [6.298, 0.403, 10.311], [0.161, 3.307, 6.098], [8.515, 2.015, 5.925], [5.279, 0.639, 12.766], [0.575, 1.134, 10.628], [8.756, 2.141, 10.544], [2.766, 2.916, 9.637], [8.548, 4.847, 13.114], [6.102, 1.573, 9.22], [7.073, 1.446, 6.356], [10.377, 5.223, 7.85], [4.625, 1.343, 8.554], [3.629, 8.592, 6.21], [8.653, 4.768, 9.784], [6.535, 8.962, 6.205], [9.963, 1.967, 6.628], [4.356, 5.309, 8.469], [1.868, 1.812, 12.816], [9.2, 5.596, 5.53], [3.041, 4.106, 10.702], [3.057, 0.548, 10.643], [5.816, 0.77, 14.287], [7.41, 0.411, 14.41], [1.372, 5.433, 5.578], [4.016, 4.548, 5.458], [2.956, 5.472, 7.671], [5.168, 4.098, 7.745], [2.117, 0.875, 8.075], [9.663, 8.5, 12.571], [3.246, 7.139, 5.638], [9.157, 5.873, 8.703], [7.788, 9.436, 17.305], [4.342, 7.426, 24.542], [2.829, 8.618, 15.313], [0.844, 10.24, 24.497], [6.141, 0.104, 20.428], [4.302, 9.158, 20.936], [0.844, 3.621, 23.007], [4.344, 8.872, 23.02], [0.934, 1.076, 20.146], [6.096, 5.036, 22.525], [2.633, 3.823, 16.65], [8.067, 6.288, 13.705], [6.545, 8.358, 14.776], [4.343, 3.62, 23.009], [6.328, 3.906, 18.926], [7.161, 6.58, 17.245], [6.096, 10.286, 22.535], [0.843, 4.986, 24.482], [7.841, 10.24, 24.496], [7.846, 4.987, 24.482], [2.594, 5.034, 22.526], [8.134, 6.304, 20.027], [7.988, 1.07, 20.555], [2.539, 10.412, 20.459], [7.841, 2.182, 24.538], [9.504, 1.011, 18.488], [7.841, 7.427, 24.54], [2.469, 3.635, 18.905], [6.093, 6.282, 24.112], [7.589, 7.984, 18.8], [4.342, 2.18, 24.54], [0.844, 8.874, 23.022], [0.624, 2.54, 18.84], [7.872, 2.471, 19.052], [2.594, 2.506, 22.724], [9.594, 7.759, 22.73], [7.843, 8.873, 23.02], [9.592, 10.286, 22.54], [6.33, 5.173, 20.426], [6.093, 7.759, 22.729], [2.593, 10.287, 22.537], [9.593, 6.281, 24.112], [9.592, 1.039, 24.121], [2.593, 6.282, 24.112], [0.866, 9.173, 20.935], [9.633, 5.076, 20.434], [0.843, 2.182, 24.536], [9.634, 10.168, 20.278], [6.093, 1.035, 24.118], [4.51, 7.688, 17.122], [2.419, 5.058, 20.373], [1.338, 7.049, 12.527], [6.138, 1.427, 18.878], [3.066, 6.65, 19.41], [7.892, 3.803, 20.905], [1.174, 2.4, 16.968], [9.592, 2.507, 22.726], [4.347, 10.238, 24.494], [6.001, 9.286, 18.963], [4.344, 4.986, 24.482], [4.381, 4.186, 20.728], [0.813, 3.771, 20.895], [2.797, 9.472, 18.692], [4.312, 8.172, 19.132], [9.594, 5.034, 22.524], [6.092, 2.507, 22.725], [7.842, 3.621, 23.007], [2.594, 7.76, 22.73], [5.762, 6.793, 19.484], [4.573, 2.728, 18.953], [2.593, 1.037, 24.119], [7.816, 9.072, 20.789], [0.843, 7.426, 24.541], [8.637, 3.75, 14.325], [9.55, 3.762, 18.873], [1.241, 7.457, 17.875], [2.574, 0.429, 16.061], [1.495, 9.816, 12.507], [9.477, 1.074, 15.633], [0.666, 6.129, 19.826], [4.785, 10.329, 15.154], [8.169, 8.205, 13.893], [4.921, 6.346, 14.942], [9.948, 5.156, 12.375], [3.742, 1.969, 17.364], [1.692, 5.507, 16.777], [7.772, 2.643, 16.976], [9.585, 8.682, 18.84], [5.63, 9.642, 11.577], [4.498, 8.314, 14.658], [1.644, 4.518, 13.53], [0.739, 9.644, 16.928], [9.42, 10.079, 16.776], [7.125, 8.94, 12.254], [9.279, 8.694, 15.293], [4.126, 1.253, 20.351], [7.94, 2.223, 15.24], [5.436, 6.137, 16.718], [4.413, 8.577, 12.851]]}, "structure_after_r2SCAN": {"cell_angstrom": [10.5, 10.5, 30.0], "elements": "O Si Si O Si Si O O O O O O O O Si Si O Si O O Si O Si O O O O O O O O O Si Si Si Si O Si O O O O O O O O O Si Si Si O O Si O Si Si Si O O Si O Si O O O O O O O O Si O O O O Hf O Hf Hf O O Hf O O Hf O O O O O O O O O Hf O O O O Hf Hf O Hf Hf Hf O O Hf O Hf O O Hf Hf Hf O Hf O Hf Hf O Hf O O O O O O O O O O O O Hf O O Hf O O Hf Hf O O O O La La O O O O Nb O O O O O O Nb Nb O O Nb O O O Nb Nb O", "tags": "00111101010010011110101010000111100000111001111110000100010111100000100121211221211121122222111212121221122221222221121211111112212111122221121211111111111111111111111111", "positions_angstrom": [[3.792, 8.636, 7.846], [7.759, 6.128, 6.113], [9.777, 1.199, 9.672], [3.255, 2.858, 14.757], [10.446, 8.756, 9.102], [1.768, 0.666, 11.637], [2.529, 9.743, 5.916], [4.161, 5.094, 10.038], [0.84, 8.974, 7.72], [9.571, 7.382, 9.147], [9.82, 1.981, 8.248], [0.315, 0.647, 6.228], [9.521, 10.104, 9.337], [5.934, 2.507, 5.822], [5.158, 8.145, 8.587], [2.664, 3.153, 13.298], [7.64, 4.122, 12.009], [3.142, 1.393, 9.199], [3.662, 3.515, 12.065], [5.305, 6.587, 8.204], [1.095, 5.44, 12.334], [7.894, 6.068, 7.724], [0.765, 8.426, 11.976], [7.062, 10.428, 5.776], [6.458, 3.004, 9.914], [6.581, 5.103, 5.664], [7.075, 1.338, 7.974], [5.059, 8.904, 5.539], [7.426, 7.683, 5.704], [5.085, 8.426, 10.158], [6.223, 2.216, 14.801], [4.763, 4.542, 17.197], [7.888, 3.52, 10.516], [0.003, 4.905, 6.251], [1.467, 10.311, 7.001], [2.9, 5.617, 6.046], [6.392, 8.9, 7.844], [5.436, 4.038, 6.13], [1.703, 4.897, 10.933], [0.947, 8.562, 10.361], [6.323, 0.372, 10.286], [0.161, 3.307, 6.098], [8.515, 2.015, 5.925], [5.381, 0.608, 12.752], [0.586, 1.141, 10.644], [8.768, 2.135, 10.547], [2.769, 2.92, 9.589], [8.632, 4.845, 13.073], [6.104, 1.559, 9.22], [7.073, 1.446, 6.356], [10.377, 5.223, 7.85], [4.625, 1.343, 8.554], [3.629, 8.592, 6.21], [8.648, 4.757, 9.769], [6.535, 8.962, 6.205], [9.963, 1.967, 6.628], [4.356, 5.309, 8.469], [1.917, 1.774, 12.826], [9.2, 5.596, 5.53], [3.076, 4.087, 10.66], [3.073, 0.556, 10.629], [6.01, 0.693, 14.239], [7.608, 0.325, 14.295], [1.372, 5.433, 5.578], [4.016, 4.548, 5.458], [2.956, 5.472, 7.671], [5.168, 4.098, 7.745], [2.117, 0.875, 8.075], [9.746, 8.448, 12.481], [3.246, 7.139, 5.638], [9.157, 5.873, 8.703], [8.046, 9.421, 17.238], [4.638, 7.338, 24.423], [3.029, 8.51, 15.394], [1.141, 10.152, 24.378], [6.43, 0.016, 20.318], [4.585, 9.048, 20.823], [1.14, 3.532, 22.888], [4.641, 8.784, 22.901], [1.245, 0.977, 20.014], [6.392, 4.947, 22.406], [2.912, 3.787, 16.558], [8.164, 6.287, 13.667], [6.715, 8.302, 14.794], [4.64, 3.531, 22.89], [6.622, 3.826, 18.802], [7.504, 6.512, 17.125], [6.392, 10.197, 22.416], [1.14, 4.897, 24.363], [8.138, 10.151, 24.377], [8.142, 4.898, 24.363], [2.89, 4.946, 22.407], [8.411, 6.218, 19.931], [8.28, 0.971, 20.449], [2.833, 10.312, 20.338], [8.138, 2.094, 24.419], [9.791, 0.954, 18.391], [8.138, 7.338, 24.421], [2.756, 3.564, 18.8], [6.389, 6.193, 23.993], [7.884, 7.901, 18.68], [4.638, 2.092, 24.421], [1.14, 8.785, 22.903], [0.903, 2.468, 18.744], [8.162, 2.378, 18.947], [2.891, 2.417, 22.606], [9.89, 7.671, 22.611], [8.14, 8.784, 22.902], [9.889, 10.197, 22.421], [6.622, 5.08, 20.298], [6.389, 7.67, 22.61], [2.889, 10.198, 22.418], [9.889, 6.192, 23.993], [9.888, 0.95, 24.002], [2.89, 6.193, 23.993], [1.16, 9.078, 20.816], [9.918, 4.999, 20.31], [1.14, 2.094, 24.418], [9.93, 10.076, 20.148], [6.389, 0.946, 24.0], [4.862, 7.62, 17.013], [2.704, 4.982, 20.25], [1.43, 7.02, 12.499], [6.422, 1.346, 18.79], [3.356, 6.572, 19.301], [8.181, 3.71, 20.79], [1.452, 2.353, 16.88], [9.889, 2.418, 22.607], [4.644, 10.15, 24.375], [6.293, 9.19, 18.877], [4.641, 4.897, 24.363], [4.674, 4.101, 20.615], [1.094, 3.683, 20.778], [3.088, 9.375, 18.566], [4.606, 8.08, 19.011], [9.891, 4.946, 22.405], [6.388, 2.418, 22.607], [8.139, 3.533, 22.888], [2.89, 7.672, 22.611], [6.046, 6.673, 19.31], [4.858, 2.645, 18.841], [2.89, 0.948, 24.001], [8.119, 8.981, 20.682], [1.14, 7.338, 24.422], [8.792, 3.745, 14.272], [9.827, 3.687, 18.759], [1.523, 7.422, 17.721], [2.796, 0.399, 15.961], [1.55, 9.785, 12.473], [9.705, 1.027, 15.485], [0.956, 6.029, 19.692], [4.995, 10.25, 15.126], [8.295, 8.201, 13.828], [5.159, 6.244, 14.875], [10.021, 5.149, 12.32], [4.027, 1.907, 17.256], [1.965, 5.453, 16.69], [8.025, 2.552, 16.874], [9.871, 8.591, 18.723], [5.703, 9.6, 11.562], [4.685, 8.223, 14.676], [1.722, 4.479, 13.494], [0.974, 9.642, 16.833], [9.658, 10.039, 16.635], [7.212, 8.889, 12.204], [9.486, 8.649, 15.196], [4.409, 1.157, 20.243], [8.152, 2.164, 15.131], [5.767, 6.044, 16.622], [4.531, 8.555, 12.887]]}, "run_times": ["melt and quench of 2 cells with the learned potential PET-MAD, 64 runs (170 atoms): 2,543 to 5,488 s each on 4 vCPUs (AMD EPYC, Intel Xeon).", "r²SCAN relaxation, 128 runs (170 atoms): 110 to 845 s each on 16 vCPUs (AMD EPYC, Intel Xeon).", "HSE06 single point, 4 runs (170 atoms): 463 to 545 s each on 16 vCPUs (AMD EPYC)."]}